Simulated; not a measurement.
{"material": "amorphous Si₉₃La₇ oxynitride with 80% N", "family": "silicate glasses and oxynitrides", "design": {"base": "Si", "second": "La", "second_percent": 7, "third": null, "third_percent": 0, "fourth": null, "fourth_percent": 0, "nitrogen": 80}, "nominal_atomic_percent": {"La": 2.91, "N": 46.72, "O": 11.68, "Si": 38.69}, "method": "One cell of this glass, which learned potentials quenched from the melt and DFT then relaxed. One cell's values scatter about the glass's. Springs kept the hot anions from pairing. So fast a quench leaves more disorder than a real glass has, and the composition may really crystallise or unmix. VASP then calculated the cells in r²SCAN+rVV10 at one k-point, without spin. A cell counts as relaxed if no force is over 0.15 eV/Å. A learned potential proposes how the ions follow a strain or a field, and directions in which it slides are pinned. That can leave one cell's modulus a fifth too high. The moduli are Voigt's averages, an upper bound. Neighbours are counted within 1.32 times the cation's usual distance to its three nearest anions, and their means are over the cations. The mean bond length averages each kind of bond's median. The formation energy is from the elements' crystals and molecules, whose runs had their own cutoff and k-meshes, with no correction. The electrons' responses are plain r²SCAN's. The spectrum is of independent electrons on a finer mesh, with the empty bands raised by HSE06's shift. Tauc's line is fitted where α is 30,000 to 200,000 per cm, and no gap is given where it ends well below the cells' lowest transitions. The index is at 633 nm, from ε∞ in a finite field, with that spectrum's dispersion.", "check_against_measurements": {"summary": "Against measurements on dense films and bulk glasses of oxides and oxynitrides, this method's mean error, and its root-mean-square error in a change, were: density 1% low and 5% (45 cases); Young's modulus 18% low and 21% (29 cases); index 1% high and 3% (34 cases); dielectric constant κ 3% low and 37% (76 cases); Tauc gap 13% low and 23% (31 cases, and 1 with no value). Over amorphous materials of all sorts, they were 1% high and 2% for 50 bond lengths, and 1% high and 13% for 53 coordination numbers. No formation energy or thermal conductivity was compared.", "properties": {"density": {"bar": "met", "least_change_taken_as_resolved": "12%"}, "Young's modulus": {"bar": "missed, with an error in a change of 21% (23% among films), against a bar of 11% and 64% for predicting no change", "least_change_taken_as_resolved": "26%"}, "refractive index": {"bar": "missed, with an error in a change of 4.1% among films, against a bar of 3.5% and 19% for predicting no change", "least_change_taken_as_resolved": "7%"}, "dielectric constant κ": {"bar": "missed, with an error in a change of 37% (45% among films), against a bar of 15% and 90% for predicting no change", "least_change_taken_as_resolved": "45%"}, "Tauc gap": {"bar": "missed, with an error in a change of 23%, against a bar of 9% and 39% for predicting no change", "least_change_taken_as_resolved": "26%"}, "mean bond length": {"bar": "missed, with an error in a change of 2.7% among films, against a bar of 2% and 22% for predicting no change", "least_change_taken_as_resolved": "4%"}, "mean coordination number": {"bar": "missed, with an error in a change of 13% (15% among films), against a bar of 10% and 69% for predicting no change", "least_change_taken_as_resolved": "17%"}}}, "atoms_in_the_cell": {"La": 3, "N": 47, "O": 12, "Si": 39}, "density_g_per_cm3": 3.369, "youngs_modulus_gpa": 198.176, "mean_coordination": 4.214, "mean_bond_length_angstrom": 1.829, "formation_energy_ev_per_atom": -1.467, "bulk_modulus_gpa": 135.519, "shear_modulus_gpa": 78.875, "failures": [], "structure_from_the_learned_potential": {"cubic_cell_side_angstrom": 10.525, "positions_angstrom": {"La": [[7.806, 4.786, 5.903], [3.002, 3.776, 4.052], [10.111, 4.968, 9.238]], "N": [[6.716, 10.344, 3.21], [3.81, 10.216, 7.134], [4.579, 9.694, 9.739], [8.135, 7.219, 6.876], [6.709, 6.844, 10.513], [3.102, 4.916, 6.333], [7.737, 2.291, 7.243], [4.152, 6.907, 9.925], [8.58, 1.485, 4.692], [5.137, 8.311, 1.769], [6.794, 8.595, 8.463], [5.779, 0.865, 8.568], [2.841, 1.572, 9.008], [5.524, 4.452, 5.168], [1.474, 8.678, 2.928], [9.832, 2.649, 2.333], [1.407, 9.32, 8.398], [8.315, 7.606, 1.846], [1.393, 6.574, 9.676], [5.675, 6.046, 7.63], [7.11, 1.986, 1.485], [0.028, 6.486, 1.701], [0.053, 1.108, 6.866], [5.958, 4.622, 10.022], [0.611, 5.841, 6.411], [5.8, 1.086, 5.705], [9.124, 5.781, 4.102], [8.292, 4.794, 1.323], [0.121, 8.98, 0.393], [2.921, 6.225, 1.651], [1.627, 9.92, 5.734], [9.136, 0.16, 1.95], [9.389, 9.244, 7.637], [4.905, 3.014, 2.872], [9.675, 3.726, 6.712], [2.527, 8.786, 0.464], [4.25, 9.649, 4.356], [10.149, 8.219, 4.979], [7.106, 9.745, 0.39], [5.081, 3.294, 7.752], [1.059, 0.705, 1.165], [1.455, 6.211, 4.156], [3.21, 4.279, 9.82], [0.526, 0.568, 4.014], [4.052, 6.824, 4.027], [2.988, 7.743, 6.292], [5.804, 5.544, 2.335]], "O": [[4.611, 0.518, 1.873], [4.854, 2.34, 0.106], [9.181, 7.303, 9.677], [1.283, 3.747, 8.104], [2.022, 3.095, 2.199], [3.026, 1.483, 5.251], [1.183, 2.929, 5.404], [7.795, 9.623, 5.516], [5.695, 8.072, 5.817], [0.777, 3.084, 10.42], [9.889, 0.558, 9.498], [7.471, 3.723, 3.514]], "Si": [[4.465, 6.647, 2.474], [1.539, 9.621, 1.518], [5.595, 6.183, 9.359], [9.662, 7.653, 0.78], [8.214, 3.215, 2.115], [0.794, 9.392, 4.378], [8.924, 8.646, 6.079], [6.861, 8.14, 1.06], [1.57, 6.876, 2.579], [0.779, 4.06, 6.547], [7.478, 0.318, 1.719], [5.882, 4.184, 3.536], [5.302, 2.033, 1.616], [4.74, 4.659, 6.679], [5.099, 9.864, 2.896], [8.443, 8.101, 8.407], [4.23, 8.052, 5.083], [0.001, 10.422, 8.077], [2.261, 6.27, 5.832], [1.312, 1.134, 5.526], [4.773, 3.509, 9.512], [2.131, 2.992, 9.322], [4.037, 0.465, 8.683], [1.413, 8.284, 9.76], [7.179, 0.448, 4.816], [10.103, 0.112, 0.516], [4.226, 0.385, 5.595], [2.833, 5.888, 10.385], [10.441, 6.481, 4.89], [9.011, 6.05, 2.469], [6.156, 1.908, 7.28], [6.392, 7.533, 7.125], [9.159, 2.091, 6.456], [2.441, 9.206, 6.993], [6.212, 9.96, 9.37], [6.691, 5.338, 0.864], [4.131, 8.449, 0.183], [9.654, 1.213, 3.35], [0.839, 2.428, 1.451]]}}, "structure_relaxed_by_dft": {"cubic_cell_side_angstrom": 10.52, "positions_angstrom": {"La": [[7.808, 4.756, 5.891], [2.985, 3.779, 4.024], [10.109, 4.97, 9.195]], "N": [[6.72, 10.329, 3.208], [3.811, 10.213, 7.131], [4.587, 9.709, 9.758], [8.135, 7.21, 6.877], [6.693, 6.839, 10.509], [3.077, 4.9, 6.33], [7.736, 2.308, 7.223], [4.137, 6.919, 9.913], [8.583, 1.484, 4.693], [5.134, 8.309, 1.769], [6.782, 8.581, 8.466], [5.794, 0.859, 8.55], [2.859, 1.584, 8.997], [5.516, 4.459, 5.166], [1.478, 8.679, 2.927], [9.827, 2.649, 2.322], [1.408, 9.319, 8.395], [8.306, 7.601, 1.854], [1.387, 6.572, 9.685], [5.657, 6.038, 7.627], [7.103, 1.982, 1.496], [0.033, 6.489, 1.719], [0.062, 1.104, 6.865], [5.932, 4.615, 10.022], [0.606, 5.844, 6.414], [5.799, 1.09, 5.695], [9.12, 5.77, 4.109], [8.286, 4.793, 1.324], [0.117, 8.978, 0.395], [2.923, 6.221, 1.657], [1.63, 9.913, 5.728], [9.134, 0.16, 1.956], [9.39, 9.235, 7.64], [4.9, 3.018, 2.876], [9.689, 3.718, 6.697], [2.524, 8.783, 0.471], [4.253, 9.638, 4.359], [10.137, 8.22, 4.973], [7.117, 9.739, 0.384], [5.08, 3.288, 7.742], [1.061, 0.713, 1.162], [1.456, 6.219, 4.16], [3.201, 4.281, 9.807], [0.534, 0.574, 4.01], [4.048, 6.819, 4.027], [2.996, 7.736, 6.3], [5.803, 5.548, 2.339]], "O": [[4.606, 0.517, 1.894], [4.85, 2.323, 0.111], [9.169, 7.296, 9.681], [1.284, 3.731, 8.088], [2.023, 3.119, 2.164], [3.028, 1.482, 5.25], [1.175, 2.922, 5.38], [7.79, 9.624, 5.527], [5.702, 8.051, 5.813], [0.767, 3.084, 10.397], [9.874, 0.557, 9.495], [7.46, 3.719, 3.513]], "Si": [[4.461, 6.641, 2.473], [1.545, 9.628, 1.522], [5.575, 6.178, 9.359], [9.663, 7.648, 0.795], [8.208, 3.215, 2.11], [0.792, 9.391, 4.373], [8.921, 8.643, 6.08], [6.862, 8.133, 1.059], [1.575, 6.878, 2.583], [0.8, 4.068, 6.53], [7.479, 0.317, 1.718], [5.873, 4.188, 3.538], [5.293, 2.033, 1.625], [4.729, 4.654, 6.674], [5.103, 9.851, 2.903], [8.437, 8.097, 8.408], [4.235, 8.042, 5.087], [0.004, 10.417, 8.077], [2.255, 6.27, 5.83], [1.317, 1.134, 5.521], [4.756, 3.488, 9.506], [2.126, 2.994, 9.314], [4.047, 0.465, 8.68], [1.411, 8.281, 9.758], [7.179, 0.449, 4.811], [10.095, 0.114, 0.52], [4.228, 0.382, 5.594], [2.829, 5.886, 10.388], [10.433, 6.479, 4.892], [9.009, 6.042, 2.474], [6.157, 1.916, 7.27], [6.391, 7.517, 7.128], [9.169, 2.086, 6.452], [2.439, 9.202, 6.989], [6.215, 9.955, 9.366], [6.684, 5.333, 0.861], [4.124, 8.451, 0.186], [9.655, 1.212, 3.345], [0.833, 2.432, 1.439]]}}, "run_times": ["melt and quench on the learned potential PET-MAD-S 1.6 (with VASP's single points, to correct its pressure), 6 runs (96 to 103 atoms): 6,103 to 8,327 s each on 4 vCPUs (AMD EPYC).", "r²SCAN+rVV10 relaxation in VASP, 6 runs (96 to 103 atoms): 192 to 557 s each on 16 vCPUs (AMD EPYC, Intel Xeon).", "r²SCAN response to a field in VASP, 4 runs (96 to 101 atoms): 1,399 to 1,767 s each on 16 vCPUs (AMD EPYC).", "r²SCAN+rVV10 force constants in VASP, 4 runs (96 to 101 atoms): 518 to 1,109 s each on 16 vCPUs (AMD EPYC, Intel Xeon).", "r²SCAN+rVV10 elastic constants in VASP, 6 runs (96 to 103 atoms): 605 to 988 s each on 16 vCPUs (AMD EPYC, Intel Xeon).", "HSE06 levels in VASP, 4 runs (96 to 101 atoms): 96 to 189 s each on 16 vCPUs (AMD EPYC, Intel Xeon).", "r²SCAN optical spectrum in VASP, 4 runs (96 to 101 atoms): 605 to 997 s each on 16 vCPUs (AMD EPYC, Intel Xeon)."]}